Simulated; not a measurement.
{"formula": "BaCu5AuP2", "space_group": "P4/mmm", "property": "Mössbauer parameters", "of": {"nucleus": "197Au"}, "method": {"name": "r²SCAN", "program": "dft", "known_error": "Those of linear gold(I) were 11 to 38% too small, and those of square-planar gold(III) up to 1.9 mm/s off, most of all where the measured one is near zero."}, "notes": ["Spin–orbit coupling is left out, which can move the gradients at and beside Au. In our tests it moved some heavy elements' by next to nothing, and Bi's in Bi₂Se₃ by over half.", "The line was fitted to shifts from −1.47 to +2.45 mm/s, so one outside that range may be further off."], "structure": {"cell": {"a": 4.133, "c": 8.869}, "sites": [["Ba", "1a", 0, 0, 0], ["Cu", "1d", 0.5, 0.5, 0.5], ["Cu", "4i", 0, 0.5, 0.3174], ["Au", "1b", 0, 0, 0.5], ["P", "2h", 0.5, 0.5, 0.2085]], "relaxed_in": "r²SCAN", "starting_structure": "a calculated one, made by putting other elements into a structure from the Materials Project or the Crystallography Open Database and relaxing it with the learned potential PET-OMat"}, "values": {"sites": {"Au": {"isomer_shift_mm_per_s": null, "quadrupole_splitting_mm_per_s": 0.51, "Vzz_1e21_V_per_m2": 4.78, "asymmetry": 0, "Vzz_axis": "along c"}}}, "ground_state": {"method": "r²SCAN", "program": "dft", "energy_above_hull_meV_per_atom": 0, "magnetic_order": "none"}, "notes_on_the_results": {"notes": ["The parameters are for atoms at rest. Velocities are for the γ ray of 77.3 keV. The splitting has the sign of eQVzz, for the ground level's tabulated quadrupole moment Q of +547 mb (Stone, IAEA, INDC(NDS)-0833, 2021).", "At Au the isomer shift comes out as +3.04 mm/s.", "By Löwdin's projections in the DFT code, Au's d orbitals hold 9.80 electrons, and dxy + dx²−y² − (dxz + dyz)/2 − dz² is −0.01, with z along the axis of Vzz. These counts move charge from anions to cations, so they compare only between sites with like neighbours, and to about 0.03 electron. A positive imbalance makes Vzz more positive, but uneven p orbitals, which aren't counted, often outweigh it.", "The isomer shift is against a source in Pt, from the density at the nucleus by a straight line that is fitted to the measured shifts of 12 sites. It misses those by nearly a fifth of their range, so the shift isn't given as a value."]}, "run_times": {"this_property": ["r²SCAN single point with electric field gradients (9 atoms, 2,700 k-points): 67 s on 4 vCPUs (Intel Xeon).", "r²SCAN single point with electric field gradients on a coarser k-mesh as a check (9 atoms, 1,210 k-points): 38 s on 4 vCPUs (Intel Xeon).", "r²SCAN single point (9 atoms, 576 k-points): 28 s on 4 vCPUs (AMD EPYC).", "Together these used 8.9 vCPU-minutes."]}}